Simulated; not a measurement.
{"formula": "C8H18Cu2I2N2", "space_group": "P2_1/c", "property": "band gap", "method": {"name": "HSE06, without phonons or spin–orbit coupling, but for the values that name the coupling", "program": "dft"}, "notes": ["HSE06's band edges were sought on its k-mesh, at points where the ground state's bands lie at or near their edges, and where its own levels pointed to a narrower gap. So a place that symmetry doesn't fix is usually taken from those bands, and is only rough.", "The change that spin–orbit coupling makes to the gap is from HSE06 made self-consistent with it.", "Coordinates of k are in the reciprocal axes of the conventional cell.", "The remaining notes are on the crystal's structure and ground state.", "r²SCAN binds monovalent Cu in halides too weakly against divalent Cu and the metal, by 0.3 to 0.5 eV for each Cu atom in our tests against measurement. So it makes the real CuCl, CuBr and CuI unstable, and halides with less Cu too stable."], "values": {"band_gap_eV": 4.05, "gap_type": "indirect", "valence_top_at": "near k = (0.33, 0, −0.33)", "conduction_bottom_at": "Γ", "least_direct_gap_eV": 4.12, "least_direct_gap_at": "near k = (0.02, 0, 0.19)", "band_gap_with_spin_orbit_eV": 4.02, "least_direct_gap_with_spin_orbit_eV": 4.08}, "structure": {"cell": {"a": 7.095, "b": 12.359, "c": 7.721, "beta": 92.04}, "sites": [["N", "4e", 0.1424, 0.0486, 0.3915], ["H", "4e", 0.017, 0.6903, 0.0725], ["H", "4e", 0.0793, 0.1321, 0.6215], ["H", "4e", 0.2423, 0.5413, 0.1089], ["H", "4e", 0.2358, 0.2294, 0.8449], ["H", "4e", 0.2631, 0.6065, 0.9046], ["H", "4e", 0.2576, 0.195, 0.1509], ["H", "4e", 0.3848, 0.117, 0.5142], ["H", "4e", 0.4212, 0.047, 0.3176], ["H", "4e", 0.461, 0.2403, 0.2688], ["Cu", "4e", 0.0411, 0.0228, 0.1461], ["C", "4e", 0.0121, 0.1141, 0.4939], ["C", "4e", 0.1719, 0.5559, 0.982], ["C", "4e", 0.3185, 0.2087, 0.2813], ["C", "4e", 0.3278, 0.1035, 0.3816], ["I", "4e", 0.2516, 0.6119, 0.488]], "relaxed_in": "r²SCAN+rVV10", "starting_structure": "a measured one from the Crystallography Open Database"}, "ground_state": {"method": "r²SCAN+rVV10", "program": "dft", "energy_above_hull_meV_per_atom": 133, "band_gap_eV": 2.91, "band_gap_with_spin_orbit_eV": 2.89, "magnetic_order": "none"}, "notes_on_the_results": {"on_the_method": {"known_error": "In our tests on ten ionic halides to which it gave 4 to 6 eV, HSE06 was 1.1 to 2.6 eV narrower than the measured band gap."}}, "run_times": {"this_property": ["HSE06 single point with band energies (64 atoms, 18 k-points, bands at 8 k-points): 39 s on 32 vCPUs (AMD EPYC).", "HSE06 single point with band energies (64 atoms, 6 k-points, bands at 3 k-points): 33 s on 16 vCPUs (AMD EPYC).", "HSE06+SOC single point with band energies (64 atoms, 6 k-points, bands at 3 k-points): 2.0 min on 32 vCPUs (AMD EPYC).", "Together these used 93 vCPU-minutes."]}}